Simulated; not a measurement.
{"formula": "Rb4Br3F", "space_group": "P2/c", "property": "electric field gradients and quadrupole couplings", "method": {"name": "r²SCAN+rVV10", "program": "dft", "known_error": "In our tests on 74 crystals, 83 quadrupole couplings of various elements lay typically 10% from the measured ones, and within 25% four times in five, though small ones can be far off."}, "notes": ["The gradients are for atoms at rest. Vzz is the tensor's principal value of largest size. A coupling is the size of eQVzz/h, for the isotope's tabulated quadrupole moment Q (Stone, IAEA, INDC(NDS)-0833, 2021). A site's number counts its element's sites in the structure's order.", "The remaining notes are on the crystal's structure and ground state.", "The gap of a halide in r²SCAN+rVV10 is typically 25 to 35% too narrow, by our tests."], "structure": {"cell": {"a": 8.089, "b": 9.334, "c": 7.951, "beta": 109.77}, "sites": [["Rb", "4g", 0.2655, 0.1481, 0.023], ["Rb", "4g", 0.2911, 0.3937, 0.4912], ["Br", "2e", 0, 0.1259, 0.25], ["Br", "2e", 0, 0.6207, 0.25], ["Br", "2f", 0.5, 0.8734, 0.25], ["F", "2f", 0.5, 0.3899, 0.25]], "relaxed_in": "r²SCAN+rVV10", "starting_structure": "a calculated one from the Alexandria database"}, "values": {"sites": {"Rb1": {"Vzz_1e21_V_per_m2": 2.73, "asymmetry": 0.35, "isotope": "87Rb", "quadrupole_coupling_size_MHz": 8.81, "highest_NQR_line_MHz": 4.5}, "Rb2": {"Vzz_1e21_V_per_m2": -1.98, "asymmetry": 0.42, "isotope": "87Rb", "quadrupole_coupling_size_MHz": 6.39, "highest_NQR_line_MHz": 3.29}, "Br1": {"Vzz_1e21_V_per_m2": -3.09, "asymmetry": 0.25, "Vzz_axis": "at 25° to its shortest bond (to Rb)", "isotope": "79Br", "quadrupole_coupling_size_MHz": 23.1, "highest_NQR_line_MHz": 11.6}, "Br2": {"Vzz_1e21_V_per_m2": 3.12, "asymmetry": 0.62, "Vzz_axis": "at 63° to its shortest bond (to Rb)", "isotope": "79Br", "quadrupole_coupling_size_MHz": 23.3, "highest_NQR_line_MHz": 12.4}, "Br3": {"Vzz_1e21_V_per_m2": -2.25, "asymmetry": 0.41, "Vzz_axis": "at 58° to its shortest bond (to Rb)", "isotope": "79Br", "quadrupole_coupling_size_MHz": 16.8, "highest_NQR_line_MHz": 8.65}, "F": {"Vzz_1e21_V_per_m2": -0.31, "asymmetry": 0.12}}}, "ground_state": {"method": "r²SCAN+rVV10", "program": "dft", "energy_above_hull_meV_per_atom": 60, "magnetic_order": "none"}, "notes_on_the_results": {"notes": ["By Löwdin's projections, Br1's p orbital along the axis of Vzz holds 1.93 electrons, and the two across it 1.93 each on average; Br2's p orbital along the axis of Vzz holds 1.92 electrons, and the two across it 1.93 each on average; Br3's p orbital along the axis of Vzz holds 1.94 electrons, and the two across it 1.93 each on average. These counts move charge from anions to cations, so they compare only between sites with like neighbours, and to about 0.03 electron. In our tests an imbalance of under 0.2 electron followed the gradient poorly."]}, "run_times": {"this_property": ["r²SCAN+rVV10 single point with electric field gradients (16 atoms, 72 k-points): 11 s on 16 vCPUs (Intel Xeon).", "r²SCAN+rVV10 single point (16 atoms, 72 k-points): 20 s on 16 vCPUs (Intel Xeon).", "Together these used 8.3 vCPU-minutes."]}}